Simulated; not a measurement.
{"material": "amorphous B₀.₉Ba₀.₁O₁.₂₄N₀.₁₄ on Ga₂AsSb", "family": "amorphous insulators on silicon, germanium and other cubic channels", "design": {"channel": "Ga2AsSb", "host": "B", "guest": "Ba", "share": 0.1, "nitrogen": 0.1}, "what": "one cell of amorphous B₀.₉Ba₀.₁O₁.₂₄N₀.₁₄", "formula": "Ba5B49N7O68", "method": "Quenched from the melt with the learned potential PET-MAD, which also gave the vibrations, and relaxed with its cell in r²SCAN (our DFT code). The gap with vibrations is from one snapshot, so its difference from the gap at rest is noisy. A gap is at Γ. It passes over one filled level for every 20 anions, and up to as many empty ones that are spread over fewer than ten atoms. The optical permittivity is from r²SCAN in VASP.", "check_against_measurements": {"summary": "This method failed its check, against internal photoemission from one group on 12 channels and photoemission from seven groups on silicon. Between channels, a change in the insulator's conduction edge over the channel's valence edge was 0.68 eV off (root mean square), where 0.5 was allowed and predicting no change gives 0.70. A change of insulator was 0.69 eV off for electrons, against 0.64, and 0.87 for holes, against 0.92. Without silica, both were about twice as far off as predicting no change. Against internal photoemission, the conduction edges of insulators other than silica lay 0.5 eV too low on silicon, on average, and 0.5 eV too high on germanium. Barriers for holes were 0.7 eV too high on average, and Al₂O₃'s and HfO₂'s on silicon 0.9 to 2.3 eV too high. Nine of the alloy channels weren't compared, SiGe among them. The channel's gap, which the barrier for electrons subtracts, is unchecked, as are the density, the permittivity and the bonds.", "properties": {}}, "caveats": ["By our own rule, a cell is partly crystallised if its cations' strongest Bragg peak is over half a perfect crystal's. Glassy ones have 0.15 to 0.4 of it, and some lie between.", "The hybrid's gaps of these glasses can miss those of real films by about 2 eV either way. Silica's is 9.9 eV against a measured 8.9 (Afanas'ev and Stesmans, 2000)."], "quench_ps": 14.1, "partly_crystallised": false, "density_g_cm3": 2.24, "optical_permittivity_zz": 2.313, "gap_ev": {"r2scan": 5.043, "hse06": 5.957, "dielectric_dependent_pbe0": 8.34, "dielectric_dependent_pbe0_with_vibrations": 7.992}, "cations": {"B": {"anions_around": 2.98, "median_bond_angstrom": 1.377}, "Ba": {"anions_around": 6.6, "median_bond_angstrom": 2.838}}, "largest_force_left_ev_angstrom": 0.74, "structure_from_learned_potential": {"lattice_angstrom": [[12.411, 0.0, 0.0], [0.0, 12.411, 0.0], [0.0, 0.0, 12.411]], "sites_fractional": [["O", 0.6132, 0.3562, 0.1025], ["O", 0.8245, 0.6603, 0.1426], ["N", 0.604, 0.7758, 0.8687], ["B", 0.1204, 0.4035, 0.9037], ["O", 0.7341, 0.1729, 0.3517], ["B", 0.1439, 0.5517, 0.3818], ["O", 0.5818, 0.9059, 0.2275], ["N", 0.7414, 0.9827, 0.3108], ["B", 0.4317, 0.5567, 0.702], ["O", 0.5137, 0.3717, 0.9395], ["O", 0.0257, 0.7066, 0.8894], ["N", 0.1033, 0.2152, 0.1444], ["O", 0.5316, 0.5581, 0.6425], ["O", 0.8859, 0.0262, 0.8945], ["B", 0.4004, 0.0144, 0.6173], ["O", 0.1559, 0.8304, 0.4276], ["O", 0.4914, 0.0175, 0.1017], ["B", 0.3399, 0.28, 0.1936], ["O", 0.2995, 0.1812, 0.165], ["Ba", 0.4231, 0.7076, 0.173], ["B", 0.653, 0.0127, 0.7165], ["B", 0.5558, 0.0077, 0.1907], ["O", 0.9501, 0.243, 0.0258], ["B", 0.5985, 0.8483, 0.798], ["B", 0.3912, 0.1457, 0.7793], ["B", 0.5097, 0.3933, 0.373], ["B", 0.2922, 0.8662, 0.7081], ["Ba", 0.1441, 0.5982, 0.7362], ["B", 0.0243, 0.0896, 0.3787], ["O", 0.86, 0.0876, 0.1037], ["O", 0.9348, 0.7402, 0.7228], ["B", 0.8495, 0.6973, 0.5], ["B", 0.4682, 0.3122, 0.8669], ["B", 0.7689, 0.517, 0.5457], ["O", 0.9049, 0.9264, 0.6757], ["B", 0.0319, 0.2135, 0.2345], ["O", 0.3386, 0.9321, 0.1746], ["B", 0.3945, 0.9695, 0.0846], ["Ba", 0.8255, 0.3598, 0.7999], ["B", 0.2197, 0.5553, 0.0134], ["O", 0.6329, 0.53, 0.8026], ["N", 0.9063, 0.0757, 0.3805], ["O", 0.9167, 0.9485, 0.2289], ["B", 0.6246, 0.5306, 0.6923], ["O", 0.9239, 0.9153, 0.0449], ["B", 0.0457, 0.2933, 0.7555], ["B", 0.9525, 0.7595, 0.835], ["N", 0.0687, 0.3928, 0.8034], ["B", 0.2289, 0.946, 0.1896], ["B", 0.8379, 0.1703, 0.3938], ["B", 0.9061, 0.1876, 0.1115], ["O", 0.5619, 0.609, 0.961], ["O", 0.6972, 0.311, 0.9365], ["O", 0.3764, 0.0808, 0.8691], ["Ba", 0.0092, 0.7059, 0.1006], ["B", 0.9861, 0.9795, 0.6202], ["B", 0.6183, 0.7071, 0.9587], ["O", 0.8456, 0.7878, 0.5607], ["B", 0.9743, 0.1644, 0.7047], ["B", 0.3107, 0.4247, 0.3339], ["O", 0.1763, 0.0362, 0.1549], ["O", 0.0687, 0.1801, 0.3331], ["O", 0.3002, 0.9106, 0.8109], ["O", 0.0551, 0.1865, 0.789], ["O", 0.638, 0.0868, 0.6378], ["B", 0.0978, 0.9177, 0.4626], ["O", 0.5653, 0.379, 0.4669], ["O", 0.9233, 0.2292, 0.2146], ["O", 0.9742, 0.2791, 0.6661], ["O", 0.41, 0.4421, 0.3764], ["B", 0.689, 0.0861, 0.3023], ["B", 0.9005, 0.9864, 0.1257], ["Ba", 0.3833, 0.7162, 0.5136], ["O", 0.9313, 0.6857, 0.4255], ["O", 0.5505, 0.1954, 0.5073], ["O", 0.0731, 0.607, 0.3109], ["O", 0.5859, 0.9203, 0.721], ["B", 0.8576, 0.9961, 0.3121], ["O", 0.0467, 0.9082, 0.558], ["O", 0.8273, 0.4379, 0.4965], ["B", 0.5427, 0.5642, 0.8612], ["O", 0.4827, 0.0223, 0.5431], ["B", 0.6114, 0.2872, 0.5068], ["O", 0.8727, 0.2606, 0.4458], ["O", 0.7255, 0.0192, 0.7963], ["B", 0.6209, 0.7068, 0.3063], ["O", 0.1712, 0.8676, 0.2398], ["O", 0.0914, 0.5761, 0.4803], ["O", 0.3406, 0.5623, 0.6509], ["B", 0.8283, 0.0623, 0.8073], ["O", 0.0075, 0.0839, 0.6272], ["B", 0.7219, 0.679, 0.1337], ["O", 0.5973, 0.0971, 0.2405], ["O", 0.1251, 0.3193, 0.982], ["B", 0.1965, 0.1454, 0.1553], ["O", 0.7153, 0.4945, 0.6398], ["O", 0.2892, 0.7404, 0.3276], ["B", 0.2092, 0.8099, 0.3307], ["O", 0.7721, 0.6206, 0.5104], ["O", 0.2843, 0.3433, 0.2656], ["N", 0.1725, 0.5007, 0.9379], ["O", 0.3467, 0.9193, 0.6215], ["O", 0.2472, 0.7742, 0.6859], ["O", 0.8823, 0.8356, 0.8781], ["O", 0.5601, 0.3665, 0.2806], ["O", 0.4335, 0.3096, 0.1467], ["O", 0.232, 0.4949, 0.367], ["B", 0.8961, 0.8174, 0.6543], ["B", 0.6149, 0.3427, 0.992], ["O", 0.6781, 0.736, 0.0443], ["B", 0.5574, 0.1018, 0.563], ["B", 0.5339, 0.3454, 0.1755], ["O", 0.6411, 0.6528, 0.2103], ["B", 0.0604, 0.2617, 0.0438], ["O", 0.8626, 0.1435, 0.7449], ["N", 0.4272, 0.2514, 0.7948], ["O", 0.6953, 0.7914, 0.3306], ["B", 0.675, 0.8897, 0.2903], ["O", 0.3783, 0.1031, 0.6778], ["O", 0.444, 0.5601, 0.8148], ["B", 0.8049, 0.3293, 0.497], ["O", 0.7139, 0.2892, 0.5469], ["B", 0.8958, 0.9265, 0.936], ["B", 0.0204, 0.6297, 0.4096], ["O", 0.0957, 0.0107, 0.4035], ["O", 0.257, 0.6175, 0.0855], ["B", 0.344, 0.9777, 0.8838], ["O", 0.5299, 0.6923, 0.3587], ["O", 0.3532, 0.9385, 0.9886]]}, "structure_after_r2scan": {"lattice_angstrom": [[11.902, 0.315, -0.69], [0.315, 12.153, -0.186], [-0.69, -0.186, 12.362]], "sites_fractional": [["O", 0.6005, 0.339, 0.0869], ["O", 0.8346, 0.6217, 0.1273], ["N", 0.5887, 0.8063, 0.8929], ["B", 0.0782, 0.4157, 0.9018], ["O", 0.7312, 0.1762, 0.3827], ["B", 0.1523, 0.5344, 0.3798], ["O", 0.5687, 0.9125, 0.2317], ["N", 0.7418, 0.9864, 0.3186], ["B", 0.4374, 0.5499, 0.6831], ["O", 0.4529, 0.3703, 0.9444], ["O", 0.0733, 0.7049, 0.8915], ["N", 0.0645, 0.2479, 0.1276], ["O", 0.5434, 0.5636, 0.6427], ["O", 0.9431, 0.9977, 0.8963], ["B", 0.3977, 0.0273, 0.6218], ["O", 0.1906, 0.846, 0.4051], ["O", 0.4695, 0.0348, 0.1057], ["B", 0.3352, 0.2791, 0.195], ["O", 0.2726, 0.1949, 0.1483], ["Ba", 0.4263, 0.7002, 0.1528], ["B", 0.6548, 0.053, 0.7705], ["B", 0.5372, 0.0191, 0.201], ["O", 0.8873, 0.2235, 0.0112], ["B", 0.5806, 0.897, 0.8453], ["B", 0.3291, 0.1611, 0.7658], ["B", 0.551, 0.396, 0.3669], ["B", 0.3148, 0.8605, 0.6881], ["Ba", 0.1829, 0.5873, 0.7401], ["B", 0.036, 0.1043, 0.3681], ["O", 0.8293, 0.0578, 0.0842], ["O", 0.9721, 0.7275, 0.715], ["B", 0.8672, 0.673, 0.4948], ["B", 0.3951, 0.3231, 0.8617], ["B", 0.799, 0.5178, 0.5863], ["O", 0.9504, 0.9146, 0.6608], ["B", 0.0033, 0.2234, 0.2179], ["O", 0.3132, 0.9503, 0.1597], ["B", 0.3706, 0.9855, 0.0764], ["Ba", 0.7914, 0.327, 0.8172], ["B", 0.2415, 0.4952, 0.0434], ["O", 0.6392, 0.5469, 0.8207], ["N", 0.9186, 0.0812, 0.378], ["O", 0.91, 0.9395, 0.2304], ["B", 0.6402, 0.5425, 0.7091], ["O", 0.9228, 0.8857, 0.0489], ["B", 0.0352, 0.3144, 0.7409], ["B", 0.9865, 0.7471, 0.829], ["N", 0.0539, 0.4167, 0.7878], ["B", 0.1996, 0.9664, 0.1686], ["B", 0.8477, 0.1752, 0.4122], ["B", 0.8623, 0.1636, 0.0971], ["O", 0.5452, 0.6309, 0.9611], ["O", 0.6282, 0.2814, 0.9053], ["O", 0.3243, 0.0981, 0.8572], ["Ba", 0.0248, 0.6593, 0.0891], ["B", 0.0183, 0.9773, 0.6069], ["B", 0.609, 0.727, 0.9737], ["O", 0.909, 0.7704, 0.5323], ["B", 0.9866, 0.16, 0.7015], ["B", 0.3358, 0.4281, 0.3379], ["O", 0.1378, 0.0591, 0.1321], ["O", 0.0631, 0.1958, 0.3148], ["O", 0.3043, 0.9085, 0.7908], ["O", 0.0733, 0.2099, 0.7741], ["O", 0.6371, 0.1333, 0.6966], ["B", 0.1322, 0.9344, 0.4487], ["O", 0.6226, 0.3847, 0.4601], ["O", 0.8885, 0.2091, 0.1994], ["O", 0.9474, 0.2808, 0.6549], ["O", 0.4451, 0.447, 0.3717], ["B", 0.6818, 0.0918, 0.3242], ["B", 0.8877, 0.963, 0.1234], ["Ba", 0.3793, 0.6958, 0.483], ["O", 0.9035, 0.626, 0.4005], ["O", 0.5667, 0.2247, 0.5352], ["O", 0.0607, 0.552, 0.2987], ["O", 0.5657, 0.9879, 0.7894], ["B", 0.8607, 0.998, 0.3134], ["O", 0.0862, 0.9173, 0.5408], ["O", 0.8677, 0.4382, 0.5503], ["B", 0.5379, 0.5795, 0.8609], ["O", 0.4902, 0.0573, 0.5743], ["B", 0.651, 0.2974, 0.5266], ["O", 0.8946, 0.261, 0.4662], ["O", 0.7551, 0.027, 0.8282], ["B", 0.6343, 0.7018, 0.3027], ["O", 0.1474, 0.888, 0.2171], ["O", 0.1, 0.5699, 0.4721], ["O", 0.3465, 0.5379, 0.6173], ["B", 0.8673, 0.0504, 0.8215], ["O", 0.0234, 0.0864, 0.6213], ["B", 0.7327, 0.6603, 0.1389], ["O", 0.5779, 0.1067, 0.2631], ["O", 0.0008, 0.3535, 0.9564], ["B", 0.163, 0.1695, 0.1354], ["O", 0.739, 0.5032, 0.6744], ["O", 0.2625, 0.7273, 0.2734], ["B", 0.2042, 0.8181, 0.2965], ["O", 0.7917, 0.6238, 0.5491], ["O", 0.2945, 0.3406, 0.278], ["N", 0.1584, 0.4782, 0.967], ["O", 0.3724, 0.9186, 0.6144], ["O", 0.2801, 0.7622, 0.6598], ["O", 0.8989, 0.8107, 0.8706], ["O", 0.5887, 0.3652, 0.2713], ["O", 0.433, 0.2936, 0.1544], ["O", 0.2603, 0.5046, 0.3783], ["B", 0.9425, 0.8038, 0.6371], ["B", 0.5665, 0.3251, 0.977], ["O", 0.6765, 0.7417, 0.067], ["B", 0.5622, 0.1396, 0.6022], ["B", 0.5382, 0.3344, 0.1713], ["O", 0.6622, 0.6326, 0.2175], ["B", 0.99, 0.2779, 0.0298], ["O", 0.8902, 0.127, 0.7532], ["N", 0.3408, 0.2757, 0.7791], ["O", 0.7069, 0.7908, 0.3261], ["B", 0.6742, 0.8926, 0.2922], ["O", 0.3323, 0.1068, 0.6669], ["O", 0.4386, 0.5628, 0.798], ["B", 0.8626, 0.3201, 0.5604], ["O", 0.7519, 0.2881, 0.5892], ["B", 0.9192, 0.8995, 0.9377], ["B", 0.0072, 0.5863, 0.3918], ["O", 0.1248, 0.0332, 0.3978], ["O", 0.3162, 0.5275, 0.1182], ["B", 0.3207, 0.9879, 0.8684], ["O", 0.5386, 0.6945, 0.346], ["O", 0.3316, 0.9518, 0.9749]]}, "run_times": ["r²SCAN and HSE06 on the channel's crystal in our DFT code (8 atoms): 91 s on 16 vCPUs (AMD EPYC).", "melt, quench and vibrations of the glass with PET-MAD, 6 runs (129 atoms): 4,871 to 5,123 s each on 4 vCPUs (AMD EPYC).", "r²SCAN relaxation of the glass in our DFT code, 6 runs (129 atoms): 512 to 1,041 s each on 16 vCPUs (AMD EPYC, Intel Xeon).", "levels of the glass in our DFT code, once with HSE06 and twice with dielectric-dependent PBE0, 6 runs (129 atoms): 366 to 731 s each on 16 vCPUs (AMD EPYC, Intel Xeon).", "melt and quench of the insulator on the channel with PET-MAD, 10 runs (280 atoms): 645 to 3,245 s each on 16 vCPUs (AMD EPYC, Intel Xeon).", "r²SCAN relaxation of the stack in our DFT code, 10 runs (280 atoms): 314 to 651 s each on 16 vCPUs (AMD EPYC, Intel Xeon)."]}